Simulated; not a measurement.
{"formula": "Ti2Pd3Ag", "space_group": "P4/mmm", "property": "electric field gradients and quadrupole couplings", "method": {"name": "r²SCAN", "program": "our DFT code", "known_error": "In our tests on 74 crystals, 83 quadrupole couplings of various elements lay typically 10% from the measured ones, and within 25% four times in five, though small ones can be far off."}, "notes": ["The gradients are for atoms at rest. Vzz is the tensor's principal value of largest size. A coupling is the size of eQVzz/h, for the isotope's tabulated quadrupole moment Q (Stone, IAEA, INDC(NDS)-0833, 2021). A site's number counts its element's sites in the structure's order."], "caution": "Some of these results are doubtful; see the notes after them.", "structure": {"cell": {"a": 3.133, "c": 9.69}, "sites": [["Ti", "2g", 0, 0, 0.1697], ["Pd", "1c", 0.5, 0.5, 0], ["Pd", "2h", 0.5, 0.5, 0.3164], ["Ag", "1b", 0, 0, 0.5]], "relaxed_in": "r²SCAN", "starting_structure": "a calculated one from the Alexandria database"}, "values": {"sites": {"Ti": {"Vzz_1e21_V_per_m2": 1.1, "asymmetry": 0.0, "Vzz_axis": "along c", "isotope": "49Ti", "quadrupole_coupling_size_MHz": 6.56, "highest_NQR_line_MHz": 1.41}, "Pd1": {"Vzz_1e21_V_per_m2": -1.46, "asymmetry": 0.0, "isotope": "105Pd", "quadrupole_coupling_size_MHz": 23.4, "highest_NQR_line_MHz": 7.01}, "Pd2": {"Vzz_1e21_V_per_m2": -4.33, "asymmetry": 0.0, "isotope": "105Pd", "quadrupole_coupling_size_MHz": 69.1, "highest_NQR_line_MHz": 20.7}, "Ag": {"Vzz_1e21_V_per_m2": 0.8, "asymmetry": 0.0}}}, "ground_state": {"method": "r²SCAN", "program": "our DFT code", "energy_above_hull_meV_per_atom": 78, "magnetic_order": "none"}, "notes_on_the_results": {"notes": ["The gradient at Pd1 and Pd2 is what is left of large parts that cancel. In our repeats of gradients over 0.3 × 10²¹ V/m² that passed our other checks, our DFT code's and VASP's sizes differed by over a quarter at 3 of 36 sites of Pd and 12 of 55 of Pt.", "At Pd1, Pd2 and Ag, a coarser mesh of k-points may change the gradient by up to a quarter, or by 0.04 × 10²¹ V/m² where it is small.", "The remaining notes are on the crystal's structure and ground state.", "Started from a learned potential's guess instead, DFT relaxes the crystal into another form, with space group P4/mmm and 15.76 Å³ per atom, which is 21 meV per atom lower, and which the energy above the hull doesn't count."]}, "run_times": {"this_property": ["Our DFT code, r²SCAN single point with electric field gradients (6 atoms, 4,056 k-points): 24 s on 16 vCPUs (Intel Xeon).", "Our DFT code, r²SCAN single point with electric field gradients (6 atoms, 1,960 k-points): 39 s on 4 vCPUs (Intel Xeon).", "Together these used 9.0 vCPU-minutes."]}}